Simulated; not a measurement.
{"formula": "Sr2HfO4", "space_group": "P4_2/ncm", "property": "quasiparticle band gap", "method": {"name": "G₀W₀ from r²SCAN, without phonons or spin–orbit coupling, but for the values that name the coupling", "program": "dft", "known_error": "In our tests on 47 oxides of early transition metals, G₀W₀ from r²SCAN was nearly always too wide: by 0.3 eV on average against ten band gaps, and by 1.2 against 37 edges of absorption. With Ti, V or Cr that is probably partly because our basis is incomplete."}, "notes": ["For the gap with spin–orbit coupling, each band edge is moved as the coupling moves it in r²SCAN.", "Excitons absorb light below this gap: by some tens of meV in a covalent semiconductor, by up to several tenths of an eV in an oxide, and by 1 to 4 eV where molecular ions or separate groups, such as NO₂⁻ or VO₄³⁻, hold them.", "The DFT code gives the quasiparticle levels, and our own scripts extrapolate them in plane waves and k-points and interpolate them onto a denser mesh of k-points.", "Coordinates of k are in the reciprocal axes of the conventional cell."], "caution": "Some of these results are doubtful; see the notes after them.", "values": {"band_gap_eV": 6.2, "gap_type": "indirect, but nearly direct", "valence_top_at": "near k = (0.29, 0.29, 0.5)", "conduction_bottom_at": "Γ", "least_direct_gap_eV": 6.26, "least_direct_gap_at": "Γ", "numerical_error_eV": 0.09, "quasiparticle_weight_at_valence_top": 0.77, "quasiparticle_weight_at_conduction_bottom": 0.84, "gap_between_the_same_states_in_r²SCAN_eV": 4.38, "gap_between_the_same_states_with_bare_exchange_eV": 14.4, "band_gap_with_spin_orbit_eV": 6.19, "least_direct_gap_with_spin_orbit_eV": 6.22}, "structure": {"origin_choice": 2, "cell": {"a": 5.821, "c": 12.575}, "sites": [["Sr", "8i", 0.0139, 0.0139, 0.1483], ["Hf", "4c", 0, 0, 0.5], ["O", "4a", 0.75, 0.25, 0], ["O", "4e", 0.25, 0.25, 0.4736], ["O", "8i", 0.0444, 0.0444, 0.6636]], "relaxed_in": "r²SCAN", "starting_structure": "a calculated one from the Materials Project"}, "ground_state": {"method": "r²SCAN", "program": "dft", "energy_above_hull_meV_per_atom": 11, "band_gap_eV": 4.38, "band_gap_with_spin_orbit_eV": 4.37, "magnetic_order": "none"}, "notes_on_the_results": {"notes": ["Other k-points, in another valley or along a flat band, lie so near an edge in energy that whether the gap is direct is too close to tell. Taken at face value, the valence band is 0.05 eV lower at Γ than at a point near k = (0.29, 0.29, 0.5).", "On 16 k-points, with the screening and the empty bands cut off at 100 eV, G₀W₀'s gap is an unconverged 5.77 eV. Extrapolating the mesh, from 8 and 16 points, changes that by +0.01 eV. Extrapolating the basis, by runs with harder PAW files and cutoffs of up to 260 eV on a coarser mesh, and by a remainder that is fitted to higher cutoffs in small cells, changes it by +0.42 eV. An edge lies between the mesh's points, where the correction is interpolated. The numerical error is about ±0.09 eV, mostly from the basis.", "Spin–orbit coupling changes r²SCAN's gap by under 0.02 eV."]}, "run_times": {"this_property": ["G₀W₀@r²SCAN quasiparticle energies with their ground state, 3 runs (28 atoms): from 39 s (8 k-points, 1,108 bands, 100 eV screening cutoff) to 2.0 min (2 k-points, 2,191 bands, 165 eV screening cutoff) on 16 vCPUs, summing to 4.5 min.", "G₀W₀@r²SCAN quasiparticle energies with their ground state, 2 runs (28 atoms, 2 k-points): 74 s (1,108 bands, 100 eV screening cutoff) and 95 s (1,181 bands, 105 eV screening cutoff) on 4 vCPUs (Intel Xeon).", "G₀W₀@r²SCAN quasiparticle energies with their ground state (28 atoms, 2 k-points, 4,196 bands, 260 eV screening cutoff): 78 s on 60 vCPUs (AMD EPYC).", "r²SCAN+SOC single point with band energies (28 atoms, 32 k-points, with a search for the band edges over many further k-points): 34 s on 16 vCPUs (AMD EPYC).", "r²SCAN single point with band energies (28 atoms, 32 k-points, bands at 1 k-point): 11 s on 4 vCPUs (Intel Xeon 6975P-C).", "Together these used 2.9 vCPU-hours."]}}